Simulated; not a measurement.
{"material": "HfPd₃ on Si(111)", "family": "metallic compounds on silicon and germanium", "design": {"semiconductor": "Si", "face": "(111)", "contact": "HfPd3"}, "name": "HfPd₃ on Si(111)", "semiconductor": "Si", "semiconductor_face": "(111)", "contact": "HfPd3", "contact_structure": "relaxed from COD 1523506", "contact_space_group": "P6_3/mmc", "spin": "none, so any magnetic order is left out", "terminating_element": null, "segregated_element": null, "method": "Periodic cells of alternating semiconductor and contact, each with two interfaces and its own orientation of the contact, which takes the strain. The learned potential PET-MAD chose each cell's endings and arrangement. Our DFT code then relaxed all but the semiconductor's middle in r²SCAN (PAW, 480 eV). A barrier joins r²SCAN's Fermi level to the bulk's HSE06 band edges through the electrostatic potential in that middle, with spin–orbit coupling in the valence edge. It and the interface energy are means of the cell's two interfaces. The interface energy is against the bulk semiconductor and the strained contact, whose strain energy is the learned potential's, at the chemical potentials given, which are in the middle of any range that is left free, and against the pure element for any added atoms. That with no reservoir has each cell at the potentials that favour it least, of those that the two crystals allow. A relaxation has settled once its forces are under 0.12 eV/Å and the next step promises under 0.03 eV, or once they are under 0.35 eV/Å and two steps have gained under 0.03 eV.", "check_against_measurements": {"summary": "This method failed its comparison with measurements on such contacts. Against published barriers of 12 compound contacts on Si and Ge, half of them sputtered nitrides and most with one reading, it was 0.30 eV off (root mean square). The difference between two contacts was 0.36 eV off, which is worse than the 0.26 eV of predicting none, and had the right sign in only 7 of 18 pairs that differ by 0.2 eV or more. Three of the nitrides, including the worst miss, had an amorphous layer at the interface, which the calculation lacks, but it fails without them too. SiGe and interface energies are unchecked. So these values are this method's, and aren't known to be a real contact's.", "properties": {}}, "notes": ["every interface is clean and at 0 K; the search lets the outer 3 to 4 Å of each crystal mix, which for a reactive metal can take up most or all of the contact, as that may be only 11 Å thick", "the search is short and can miss the lowest arrangement, and the barriers have no image lowering or band bending", "the k-mesh is shifted to leave out the zone's centre, so states at a band's very edge aren't sampled; a negative barrier means that the Fermi level lies in the band, and its size is rough", "VASP supplied the band edges' small steps from the k-mesh to the true extrema, and the spin–orbit shift"], "electron_barrier_eV": 0.58, "hole_barrier_eV": 0.53, "hse06_band_gap_eV": 1.12, "interface_energy_J_per_m2": 0.8, "interface_energy_with_no_reservoir_J_per_m2": 0.91, "values_are": "means over the cells", "cells_without_a_result": 0, "barrier_standard_error_eV": 0.1, "barrier_standard_error_is": "from the 0.14 eV by which such a contact's cells usually scatter", "chemical_potentials_against_the_elements_eV": {"Si": 0.0, "Hf": -1.78, "Pd": -0.59}, "cells": [{"contact_face": "(0001)", "contact_strains_percent": [2.7, 2.7], "area_angstrom2": 115.3, "formula": "Hf36Pd108Si144", "electron_barrier_eV": 0.58, "hole_barrier_eV": 0.54, "interface_energy_J_per_m2": 0.83, "k_mesh": [4, 4, 1], "largest_force_eV_per_angstrom": 0.069, "relaxation_settled": true, "thickest_mixed_layer_angstrom": 0.0, "contact_atoms": 144, "contact_atoms_over_3.6_angstrom_from_the_semiconductors": 112, "structure_from_the_learned_potential": {"lattice_angstrom": [[11.539, 0.0, 0.0], [-5.77, 9.993, 0.0], [-0.021, -0.149, 45.173]], "species": ["Pd", "Pd", "Pd", "Pd", "Pd", "Pd", "Hf", "Pd", "Pd", "Pd", "Pd", "Pd", "Pd", "Hf", "Hf", "Hf", "Hf", "Hf", "Hf", "Pd", "Pd", "Pd", "Hf", "Pd", "Pd", "Pd", "Pd", "Pd", "Pd", "Pd", "Pd", "Pd", "Si", "Si", "Si", "Si", "Si", "Si", "Si", "Si", "Si", "Si", "Si", "Si", "Si", "Si", "Si", "Si", "Si", "Si", "Si", "Si", "Si", "Si", "Si", "Si", "Si", "Si", "Si", "Si", "Si", "Si", "Si", "Si", "Si", "Si", "Si", "Si", "Si", "Si", "Si", "Si", "Si", "Si", "Si", "Si", "Si", "Si", "Si", "Si", "Si", "Si", "Si", "Si", "Si", "Si", "Si", "Si", "Si", "Si", "Si", "Si", "Si", "Si", "Si", "Si", "Si", "Si", "Si", "Si", "Si", "Si", "Si", "Si", "Si", "Si", "Si", "Si", "Si", "Si", "Si", "Si", "Si", "Si", "Si", "Si", "Si", "Si", "Si", "Si", "Si", "Si", "Si", "Si", "Si", "Si", "Si", "Si", "Si", "Si", "Si", "Si", "Si", "Si", "Si", "Si", "Si", "Si", "Si", "Si", "Si", "Si", "Si", "Si", "Si", "Si", "Si", "Si", "Si", "Si", "Si", "Si", "Si", "Si", "Si", "Si", "Si", "Si", "Si", "Si", "Si", "Si", "Si", "Si", "Si", "Si", "Si", "Si", "Si", "Si", "Si", "Si", "Si", "Si", "Si", "Si", "Pd", "Pd", "Pd", "Pd", "Pd", "Pd", "Pd", "Pd", "Pd", "Hf", "Pd", "Pd", "Pd", "Hf", "Hf", "Hf", "Hf", "Hf", "Pd", "Pd", "Pd", "Hf", "Hf", "Pd", "Pd", "Pd", "Pd", "Pd", "Pd", "Pd", "Pd", "Pd", "Pd", "Pd", "Pd", "Pd", "Pd", "Pd", "Pd", "Pd", "Pd", "Pd", "Pd", "Pd", "Hf", "Hf", "Hf", "Hf", "Hf", "Hf", "Hf", "Hf", "Pd", "Pd", "Pd", "Pd", "Pd", "Pd", "Pd", "Pd", "Pd", "Pd", "Pd", "Pd", "Pd", "Pd", "Pd", "Pd", "Pd", "Pd", "Pd", "Pd", "Pd", "Pd", "Pd", "Pd", "Hf", "Hf", "Hf", "Hf", "Hf", "Hf", "Hf", "Hf", "Pd", "Pd", "Pd", "Pd", "Pd", "Pd", "Pd", "Pd", "Pd", "Pd", "Pd", "Pd", "Pd", "Pd", "Pd", "Pd", "Pd", "Pd", "Pd", "Pd", "Pd", "Pd", "Pd", "Pd", "Hf", "Hf", "Hf", "Hf"], "cartesian_positions_angstrom": [[1.456, 0.938, -15.945], [10.17, 0.938, -15.943], [5.814, 8.483, -15.934], [2.939, 3.506, -15.796], [8.694, 3.503, -15.796], [7.295, 5.942, -15.789], [0.044, 3.504, -15.807], [4.334, 5.945, -15.784], [4.419, 0.935, -15.78], [7.218, 0.934, -15.777], [-1.406, 5.958, -15.755], [1.499, 5.959, -15.754], [0.049, 8.458, -15.744], [-2.804, 8.437, -15.778], [2.891, 8.437, -15.767], [5.814, 3.46, -15.622], [2.88, 1.769, -13.805], [8.753, 1.772, -13.797], [5.818, 6.84, -13.784], [0.046, 1.766, -13.713], [-4.301, 9.3, -13.692], [4.392, 9.3, -13.687], [0.042, 6.771, -13.544], [1.491, 4.233, -13.501], [-1.403, 4.227, -13.491], [-1.44, 9.304, -13.455], [7.244, 4.303, -13.43], [4.382, 4.307, -13.424], [-2.889, 6.825, -13.433], [1.533, 9.302, -13.428], [2.974, 6.826, -13.416], [5.822, 1.797, -13.395], [-1.871, 5.596, -11.466], [1.909, 5.592, -11.46], [3.801, 8.862, -11.465], [0.015, 8.883, -11.445], [-3.782, 8.87, -11.456], [0.014, 2.266, -11.44], [5.784, 5.404, -11.42], [7.573, 2.285, -11.394], [3.987, 2.291, -11.383], [5.778, 9.99, -10.692], [9.604, 3.361, -10.687], [7.702, 6.643, -10.68], [1.958, 3.36, -10.673], [3.872, 6.641, -10.671], [3.878, 0.024, -10.639], [7.689, 0.022, -10.637], [0.018, 6.686, -10.552], [5.784, 3.336, -10.38], [5.775, 9.992, -8.296], [9.617, 3.329, -8.289], [7.692, 6.664, -8.283], [1.932, 3.33, -8.281], [3.86, 6.664, -8.278], [-1.92, 9.997, -8.26], [1.934, 9.997, -8.258], [0.007, 6.667, -8.208], [5.777, 3.336, -8.082], [9.629, 1.111, -7.476], [0.004, 4.427, -7.476], [1.922, 1.11, -7.476], [5.776, 7.778, -7.476], [-1.932, 7.778, -7.469], [1.944, 7.778, -7.468], [7.726, 4.458, -7.448], [3.826, 4.457, -7.447], [5.776, 1.084, -7.442], [7.693, 4.442, -5.104], [5.77, 7.773, -5.104], [9.616, 1.11, -5.104], [0.0, 4.442, -5.104], [-1.923, 7.773, -5.104], [1.923, 1.11, -5.104], [3.846, 4.442, -5.104], [1.923, 7.773, -5.104], [5.77, 1.11, -5.104], [-1.923, 5.552, -4.318], [-3.846, 8.883, -4.318], [0.0, 2.221, -4.318], [1.923, 5.552, -4.318], [0.0, 8.883, -4.318], [3.846, 2.221, -4.318], [5.77, 5.552, -4.318], [3.846, 8.883, -4.318], [7.693, 2.221, -4.318], [-1.923, 5.552, -1.963], [-3.846, 8.883, -1.963], [0.0, 2.221, -1.963], [1.923, 5.552, -1.963], [0.0, 8.883, -1.963], [3.846, 2.221, -1.963], [5.77, 5.552, -1.963], [3.846, 8.883, -1.963], [7.693, 2.221, -1.963], [0.0, 6.662, -1.178], [-1.923, 9.993, -1.178], [1.923, 3.331, -1.178], [3.846, 6.662, -1.178], [1.923, 9.993, -1.178], [5.77, 3.331, -1.178], [-3.846, 6.662, -1.178], [0.0, 0.0, -1.178], [-1.923, 3.331, -1.178], [0.0, 6.662, 1.178], [-1.923, 9.993, 1.178], [1.923, 3.331, 1.178], [3.846, 6.662, 1.178], [1.923, 9.993, 1.178], [5.77, 3.331, 1.178], [-3.846, 6.662, 1.178], [5.77, 9.993, 1.178], [-1.923, 3.331, 1.178], [1.923, 7.773, 1.963], [5.77, 1.11, 1.963], [3.846, 4.442, 1.963], [5.77, 7.773, 1.963], [9.616, 1.11, 1.963], [7.693, 4.442, 1.963], [-1.923, 7.773, 1.963], [1.923, 1.11, 1.963], [0.0, 4.442, 1.963], [1.923, 7.773, 4.318], [5.77, 1.11, 4.318], [3.846, 4.442, 4.318], [5.77, 7.773, 4.318], [9.616, 1.11, 4.318], [7.693, 4.442, 4.318], [-1.923, 7.773, 4.318], [1.923, 1.11, 4.318], [0.0, 4.442, 4.318], [3.846, 8.883, 5.104], [7.693, 2.221, 5.104], [5.77, 5.552, 5.104], [-3.846, 8.883, 5.104], [0.0, 2.221, 5.104], [-1.923, 5.552, 5.104], [0.0, 8.883, 5.104], [3.846, 2.221, 5.104], [1.923, 5.552, 5.104], [-0.006, 2.249, 7.444], [3.813, 8.863, 7.444], [-3.824, 8.863, 7.445], [1.932, 5.539, 7.471], [-1.943, 5.541, 7.473], [-0.008, 8.893, 7.472], [7.682, 2.22, 7.474], [5.765, 5.542, 7.475], [3.846, 2.219, 7.475], [5.764, 9.99, 8.068], [-0.004, 6.656, 8.208], [1.918, 9.993, 8.271], [1.921, 3.321, 8.274], [3.846, 6.657, 8.273], [9.607, 3.322, 8.276], [7.68, 6.658, 8.281], [-1.933, 9.994, 8.28], [5.763, 3.326, 8.292], [5.76, 9.988, 10.361], [-0.006, 6.656, 10.552], [1.937, 9.976, 10.657], [1.892, 3.306, 10.662], [3.842, 6.685, 10.66], [-1.91, 3.309, 10.665], [-1.961, 9.975, 10.672], [-3.859, 6.685, 10.674], [5.755, 3.326, 10.684], [9.735, 1.024, 11.39], [1.775, 1.028, 11.402], [5.755, 7.922, 11.4], [5.76, 1.055, 11.45], [7.722, 4.456, 11.448], [3.788, 4.464, 11.456], [1.89, 7.753, 11.454], [-0.007, 4.465, 11.457], [-1.9, 7.747, 11.459], [0.031, 1.645, 13.4], [4.359, 9.14, 13.398], [-4.303, 9.148, 13.404], [1.523, 4.124, 13.436], [2.954, 6.611, 13.441], [-1.41, 9.199, 13.449], [-2.91, 6.613, 13.455], [-1.466, 4.123, 13.46], [1.465, 9.195, 13.458], [0.018, 6.649, 13.548], [4.375, 4.133, 13.691], [7.216, 4.132, 13.7], [5.795, 1.672, 13.698], [2.96, 1.674, 13.792], [5.797, 6.587, 13.794], [8.63, 1.678, 13.797], [-5.744, 9.976, 15.605], [2.872, 5.001, 15.771], [0.028, 4.972, 15.745], [1.474, 7.48, 15.747], [-1.424, 7.48, 15.75], [-2.823, 5.0, 15.782], [0.026, 9.934, 15.782], [1.43, 2.502, 15.78], [4.312, 7.497, 15.781], [-2.859, 9.931, 15.781], [2.914, 9.929, 15.78], [-1.373, 2.503, 15.782], [-4.263, 7.502, 15.783], [4.379, 2.498, 15.938], [5.794, 4.947, 15.938], [7.207, 2.495, 15.944], [4.333, 4.156, 18.125], [1.472, 9.135, 18.052], [-1.409, 4.145, 18.052], [-4.314, 9.15, 18.035], [7.261, 4.158, 18.126], [4.371, 9.151, 18.035], [1.467, 4.147, 18.054], [-1.416, 9.136, 18.055], [-2.854, 6.644, 18.055], [0.027, 1.626, 18.035], [2.908, 6.643, 18.053], [5.795, 1.618, 18.126], [5.794, 6.665, 18.129], [8.696, 1.639, 18.13], [0.026, 6.644, 18.058], [2.893, 1.64, 18.13], [5.794, 3.315, 20.331], [2.916, 8.315, 20.306], [0.026, 3.309, 20.306], [-2.867, 8.316, 20.306], [7.263, 5.816, 20.342], [10.151, 0.798, 20.325], [1.482, 5.803, 20.316], [4.362, 0.79, 20.342], [-1.428, 5.804, 20.317], [1.441, 0.8, 20.327], [4.33, 5.816, 20.342], [7.23, 0.792, 20.342], [8.697, 3.331, 20.342], [5.796, 8.341, 20.327], [2.895, 3.33, 20.343], [0.027, 8.323, 20.318], [7.242, 4.146, 22.585], [4.35, 9.14, 22.581], [1.464, 4.153, 22.584], [-1.411, 9.133, 22.584], [4.351, 4.145, 22.587], [1.465, 9.132, 22.585], [-1.41, 4.151, 22.584], [-4.296, 9.138, 22.583], [-2.848, 6.642, 22.585], [0.026, 1.649, 22.584], [2.901, 6.642, 22.585], [5.796, 1.641, 22.588], [5.795, 6.644, 22.587], [8.68, 1.648, 22.588], [0.025, 6.644, 22.589], [2.91, 1.647, 22.589], [-2.866, 4.978, 24.856], [-5.745, 9.974, 24.834], [2.916, 4.979, 24.857], [0.026, 9.982, 24.861], [5.794, 4.948, 24.84], [2.894, 9.957, 24.828], [0.025, 4.966, 24.851], [-2.845, 9.957, 24.828], [4.378, 2.495, 24.844], [1.478, 7.485, 24.853], [-1.412, 2.503, 24.828], [-4.28, 7.473, 24.827], [7.209, 2.493, 24.844], [4.328, 7.471, 24.827], [1.459, 2.5, 24.828], [-1.43, 7.483, 24.854], [4.372, 4.136, 27.13], [1.467, 9.136, 27.119], [-1.416, 4.148, 27.11], [-4.278, 9.123, 27.046], [7.22, 4.136, 27.129], [4.33, 9.124, 27.047], [1.469, 4.149, 27.111], [-1.413, 9.138, 27.119], [-2.855, 6.64, 27.113], [0.024, 1.668, 27.044], [2.906, 6.641, 27.115], [5.795, 1.662, 27.137], [5.792, 6.625, 27.046], [8.659, 1.654, 27.047], [0.023, 6.647, 27.118], [2.925, 1.655, 27.046]]}, "structure_relaxed_in_r2scan": {"lattice_angstrom": [[11.539, 0.0, 0.0], [-5.77, 9.993, 0.0], [-0.016, -0.13, 45.217]], "species": ["Pd", "Pd", "Pd", "Pd", "Pd", "Pd", "Hf", "Pd", "Pd", "Pd", "Pd", "Pd", "Pd", "Hf", "Hf", "Hf", "Hf", "Hf", "Hf", "Pd", "Pd", "Pd", "Hf", "Pd", "Pd", "Pd", "Pd", "Pd", "Pd", "Pd", "Pd", "Pd", "Si", "Si", "Si", "Si", "Si", "Si", "Si", "Si", "Si", "Si", "Si", "Si", "Si", "Si", "Si", "Si", "Si", "Si", "Si", "Si", "Si", "Si", "Si", "Si", "Si", "Si", "Si", "Si", "Si", "Si", "Si", "Si", "Si", "Si", "Si", "Si", "Si", "Si", "Si", "Si", "Si", "Si", "Si", "Si", "Si", "Si", "Si", "Si", "Si", "Si", "Si", "Si", "Si", "Si", "Si", "Si", "Si", "Si", "Si", "Si", "Si", "Si", "Si", "Si", "Si", "Si", "Si", "Si", "Si", "Si", "Si", "Si", "Si", "Si", "Si", "Si", "Si", "Si", "Si", "Si", "Si", "Si", "Si", "Si", "Si", "Si", "Si", "Si", "Si", "Si", "Si", "Si", "Si", "Si", "Si", "Si", "Si", "Si", "Si", "Si", "Si", "Si", "Si", "Si", "Si", "Si", "Si", "Si", "Si", "Si", "Si", "Si", "Si", "Si", "Si", "Si", "Si", "Si", "Si", "Si", "Si", "Si", "Si", "Si", "Si", "Si", "Si", "Si", "Si", "Si", "Si", "Si", "Si", "Si", "Si", "Si", "Si", "Si", "Si", "Si", "Si", "Si", "Si", "Si", "Pd", "Pd", "Pd", "Pd", "Pd", "Pd", "Pd", "Pd", "Pd", "Hf", "Pd", "Pd", "Pd", "Hf", "Hf", "Hf", "Hf", "Hf", "Pd", "Pd", "Pd", "Hf", "Hf", "Pd", "Pd", "Pd", "Pd", "Pd", "Pd", "Pd", "Pd", "Pd", "Pd", "Pd", "Pd", "Pd", "Pd", "Pd", "Pd", "Pd", "Pd", "Pd", "Pd", "Pd", "Hf", "Hf", "Hf", "Hf", "Hf", "Hf", "Hf", "Hf", "Pd", "Pd", "Pd", "Pd", "Pd", "Pd", "Pd", "Pd", "Pd", "Pd", "Pd", "Pd", "Pd", "Pd", "Pd", "Pd", "Pd", "Pd", "Pd", "Pd", "Pd", "Pd", "Pd", "Pd", "Hf", "Hf", "Hf", "Hf", "Hf", "Hf", "Hf", "Hf", "Pd", "Pd", "Pd", "Pd", "Pd", "Pd", "Pd", "Pd", "Pd", "Pd", "Pd", "Pd", "Pd", "Pd", "Pd", "Pd", "Pd", "Pd", "Pd", "Pd", "Pd", "Pd", "Pd", "Pd", "Hf", "Hf", "Hf", "Hf"], "cartesian_positions_angstrom": [[1.446, 0.92, -15.954], [10.17, 0.92, -15.95], [5.808, 8.471, -15.942], [2.935, 3.49, -15.809], [8.685, 3.484, -15.808], [7.282, 5.921, -15.806], [0.037, 3.467, -15.806], [4.34, 5.927, -15.805], [4.41, 0.927, -15.798], [7.219, 0.928, -15.796], [-1.409, 5.942, -15.786], [1.491, 5.944, -15.784], [0.043, 8.445, -15.777], [-2.823, 8.423, -15.788], [2.898, 8.424, -15.785], [5.81, 3.444, -15.6], [2.849, 1.746, -13.806], [8.772, 1.75, -13.792], [5.813, 6.842, -13.776], [0.041, 1.762, -13.707], [-4.29, 9.276, -13.69], [4.365, 9.272, -13.684], [0.036, 6.763, -13.551], [1.484, 4.241, -13.514], [-1.405, 4.24, -13.51], [-1.429, 9.279, -13.486], [7.24, 4.281, -13.428], [4.374, 4.287, -13.426], [-2.878, 6.793, -13.48], [1.51, 9.276, -13.468], [2.954, 6.796, -13.467], [5.813, 1.763, -13.41], [-1.861, 5.606, -11.47], [1.894, 5.601, -11.464], [3.825, 8.886, -11.433], [0.012, 8.866, -11.454], [-3.801, 8.891, -11.428], [0.016, 2.25, -11.416], [5.78, 5.407, -11.428], [7.552, 2.306, -11.408], [4.008, 2.305, -11.403], [5.778, 9.998, -10.642], [9.613, 3.366, -10.685], [7.713, 6.66, -10.672], [1.95, 3.367, -10.67], [3.852, 6.659, -10.666], [3.881, 0.021, -10.636], [7.683, 0.021, -10.647], [0.013, 6.685, -10.538], [5.782, 3.359, -10.352], [5.774, 9.996, -8.263], [9.614, 3.33, -8.286], [7.686, 6.668, -8.277], [1.934, 3.331, -8.278], [3.864, 6.668, -8.272], [-1.922, 10.005, -8.258], [1.932, 10.007, -8.262], [0.007, 6.672, -8.197], [5.775, 3.34, -8.064], [9.624, 1.117, -7.473], [0.003, 4.431, -7.48], [1.924, 1.116, -7.471], [5.774, 7.78, -7.47], [-1.934, 7.783, -7.472], [1.945, 7.786, -7.471], [7.727, 4.464, -7.446], [3.821, 4.464, -7.444], [5.774, 1.086, -7.44], [7.693, 4.442, -5.104], [5.77, 7.773, -5.104], [9.616, 1.11, -5.104], [0.0, 4.442, -5.104], [-1.923, 7.773, -5.104], [1.923, 1.11, -5.104], [3.846, 4.442, -5.104], [1.923, 7.773, -5.104], [5.77, 1.11, -5.104], [-1.923, 5.552, -4.318], [-3.846, 8.883, -4.318], [0.0, 2.221, -4.318], [1.923, 5.552, -4.318], [0.0, 8.883, -4.318], [3.846, 2.221, -4.318], [5.77, 5.552, -4.318], [3.846, 8.883, -4.318], [7.693, 2.221, -4.318], [-1.923, 5.552, -1.963], [-3.846, 8.883, -1.963], [0.0, 2.221, -1.963], [1.923, 5.552, -1.963], [0.0, 8.883, -1.963], [3.846, 2.221, -1.963], [5.77, 5.552, -1.963], [3.846, 8.883, -1.963], [7.693, 2.221, -1.963], [0.0, 6.662, -1.178], [-1.923, 9.993, -1.178], [1.923, 3.331, -1.178], [3.846, 6.662, -1.178], [1.923, 9.993, -1.178], [5.77, 3.331, -1.178], [-3.846, 6.662, -1.178], [0.0, 0.0, -1.178], [-1.923, 3.331, -1.178], [0.0, 6.662, 1.178], [-1.923, 9.993, 1.178], [1.923, 3.331, 1.178], [3.846, 6.662, 1.178], [1.923, 9.993, 1.178], [5.77, 3.331, 1.178], [-3.846, 6.662, 1.178], [5.77, 9.993, 1.178], [-1.923, 3.331, 1.178], [1.923, 7.773, 1.963], [5.77, 1.11, 1.963], [3.846, 4.442, 1.963], [5.77, 7.773, 1.963], [9.616, 1.11, 1.963], [7.693, 4.442, 1.963], [-1.923, 7.773, 1.963], [1.923, 1.11, 1.963], [0.0, 4.442, 1.963], [1.923, 7.773, 4.318], [5.77, 1.11, 4.318], [3.846, 4.442, 4.318], [5.77, 7.773, 4.318], [9.616, 1.11, 4.318], [7.693, 4.442, 4.318], [-1.923, 7.773, 4.318], [1.923, 1.11, 4.318], [0.0, 4.442, 4.318], [3.846, 8.883, 5.104], [7.693, 2.221, 5.104], [5.77, 5.552, 5.104], [-3.846, 8.883, 5.104], [0.0, 2.221, 5.104], [-1.923, 5.552, 5.104], [0.0, 8.883, 5.104], [3.846, 2.221, 5.104], [1.923, 5.552, 5.104], [-0.002, 2.25, 7.442], [3.816, 8.864, 7.442], [-3.818, 8.863, 7.443], [1.937, 5.541, 7.471], [-1.94, 5.54, 7.475], [-0.001, 8.897, 7.474], [7.69, 2.219, 7.472], [5.77, 5.546, 7.469], [3.847, 2.218, 7.469], [5.769, 9.989, 8.059], [-0.001, 6.658, 8.192], [1.928, 9.998, 8.272], [1.926, 3.319, 8.267], [3.855, 6.659, 8.266], [9.612, 3.318, 8.274], [7.681, 6.66, 8.272], [-1.93, 9.998, 8.272], [5.766, 3.328, 8.258], [5.775, 9.985, 10.346], [0.001, 6.655, 10.531], [1.936, 9.971, 10.664], [1.899, 3.321, 10.653], [3.837, 6.679, 10.652], [-1.903, 3.321, 10.665], [-1.938, 9.97, 10.663], [-3.839, 6.678, 10.664], [5.763, 3.329, 10.635], [9.763, 1.018, 11.402], [1.777, 1.025, 11.409], [5.763, 7.932, 11.408], [5.768, 1.084, 11.415], [7.71, 4.447, 11.415], [3.815, 4.454, 11.422], [1.88, 7.741, 11.455], [0.001, 4.485, 11.455], [-1.878, 7.741, 11.459], [0.024, 1.653, 13.402], [4.345, 9.141, 13.403], [-4.307, 9.146, 13.404], [1.498, 4.134, 13.467], [2.936, 6.625, 13.467], [-1.419, 9.181, 13.477], [-2.894, 6.626, 13.477], [-1.451, 4.135, 13.477], [1.46, 9.177, 13.477], [0.021, 6.648, 13.534], [4.355, 4.145, 13.68], [7.228, 4.144, 13.686], [5.792, 1.656, 13.685], [2.976, 1.685, 13.772], [5.796, 6.569, 13.774], [8.605, 1.692, 13.778], [-5.746, 9.977, 15.583], [2.884, 4.994, 15.774], [0.025, 4.974, 15.763], [1.472, 7.48, 15.763], [-1.425, 7.481, 15.766], [-2.837, 4.993, 15.783], [0.024, 9.948, 15.783], [1.429, 2.498, 15.783], [4.318, 7.503, 15.784], [-2.867, 9.939, 15.788], [2.914, 9.938, 15.785], [-1.382, 2.496, 15.785], [-4.273, 7.503, 15.788], [4.382, 2.5, 15.933], [5.793, 4.943, 15.933], [7.2, 2.502, 15.935], [4.334, 4.156, 18.135], [1.471, 9.136, 18.056], [-1.41, 4.146, 18.055], [-4.316, 9.151, 18.041], [7.253, 4.157, 18.137], [4.363, 9.15, 18.04], [1.459, 4.146, 18.053], [-1.422, 9.136, 18.057], [-2.857, 6.652, 18.057], [0.024, 1.635, 18.039], [2.906, 6.652, 18.053], [5.793, 1.628, 18.137], [5.793, 6.662, 18.111], [8.694, 1.64, 18.113], [0.026, 6.644, 18.06], [2.894, 1.641, 18.111], [5.795, 3.313, 20.353], [2.912, 8.311, 20.316], [0.025, 3.31, 20.316], [-2.862, 8.31, 20.317], [7.264, 5.815, 20.351], [10.152, 0.797, 20.326], [1.486, 5.8, 20.321], [4.362, 0.789, 20.351], [-1.434, 5.801, 20.323], [1.438, 0.798, 20.326], [4.326, 5.816, 20.35], [7.227, 0.79, 20.351], [8.696, 3.334, 20.35], [5.794, 8.343, 20.327], [2.892, 3.333, 20.349], [0.025, 8.329, 20.324], [7.244, 4.148, 22.605], [4.345, 9.139, 22.588], [1.462, 4.157, 22.596], [-1.411, 9.131, 22.599], [4.347, 4.147, 22.605], [1.461, 9.13, 22.597], [-1.411, 4.157, 22.596], [-4.298, 9.141, 22.589], [-2.846, 6.645, 22.597], [0.025, 1.654, 22.588], [2.896, 6.643, 22.595], [5.795, 1.639, 22.606], [5.795, 6.643, 22.598], [8.68, 1.647, 22.597], [0.025, 6.643, 22.597], [2.909, 1.647, 22.596], [-2.864, 4.977, 24.879], [-5.747, 9.973, 24.844], [2.911, 4.978, 24.879], [0.025, 9.977, 24.882], [5.795, 4.944, 24.867], [2.894, 9.953, 24.844], [0.025, 4.958, 24.871], [-2.843, 9.954, 24.846], [4.382, 2.496, 24.869], [1.484, 7.487, 24.871], [-1.408, 2.504, 24.843], [-4.276, 7.472, 24.844], [7.206, 2.496, 24.868], [4.324, 7.473, 24.843], [1.457, 2.505, 24.844], [-1.436, 7.488, 24.873], [4.366, 4.139, 27.155], [1.461, 9.142, 27.144], [-1.422, 4.152, 27.138], [-4.285, 9.129, 27.063], [7.225, 4.139, 27.154], [4.336, 9.129, 27.063], [1.473, 4.152, 27.14], [-1.41, 9.143, 27.146], [-2.855, 6.638, 27.14], [0.025, 1.664, 27.059], [2.906, 6.638, 27.139], [5.796, 1.659, 27.159], [5.795, 6.63, 27.085], [8.665, 1.653, 27.083], [0.025, 6.647, 27.136], [2.926, 1.654, 27.085]]}}, {"contact_face": "(0001)", "contact_strains_percent": [4.5, 4.5], "area_angstrom2": 89.7, "formula": "Hf21Pd67Si112", "electron_barrier_eV": 0.59, "hole_barrier_eV": 0.53, "interface_energy_J_per_m2": 0.77, "k_mesh": [4, 4, 1], "largest_force_eV_per_angstrom": 0.095, "relaxation_settled": true, "thickest_mixed_layer_angstrom": 0.1, "contact_atoms": 88, "contact_atoms_over_3.6_angstrom_from_the_semiconductors": 60, "structure_from_the_learned_potential": {"lattice_angstrom": [[-1.923, 9.993, 0.0], [-7.693, -6.662, 0.0], [2.05, -2.818, 40.778]], "species": ["Pd", "Pd", "Pd", "Pd", "Pd", "Pd", "Pd", "Pd", "Hf", "Pd", "Hf", "Hf", "Hf", "Hf", "Pd", "Pd", "Pd", "Pd", "Hf", "Pd", "Pd", "Pd", "Pd", "Pd", "Si", "Si", "Pd", "Si", "Si", "Si", "Pd", "Si", "Si", "Si", "Si", "Si", "Si", "Si", "Si", "Si", "Si", "Si", "Si", "Si", "Si", "Si", "Si", "Si", "Si", "Si", "Si", "Si", "Si", "Si", "Si", "Si", "Si", "Si", "Si", "Si", "Si", "Si", "Si", "Si", "Si", "Si", "Si", "Si", "Si", "Si", "Si", "Si", "Si", "Si", "Si", "Si", "Si", "Si", "Si", "Si", "Si", "Si", "Si", "Si", "Si", "Si", "Si", "Si", "Si", "Si", "Si", "Si", "Si", "Si", "Si", "Si", "Si", "Si", "Si", "Si", "Si", "Si", "Si", "Si", "Si", "Si", "Si", "Si", "Si", "Si", "Si", "Si", "Si", "Si", "Si", "Si", "Si", "Si", "Si", "Si", "Si", "Si", "Si", "Si", "Si", "Si", "Si", "Si", "Si", "Si", "Si", "Si", "Si", "Si", "Si", "Si", "Si", "Pd", "Pd", "Si", "Pd", "Pd", "Pd", "Pd", "Pd", "Pd", "Pd", "Hf", "Pd", "Pd", "Hf", "Hf", "Hf", "Pd", "Hf", "Hf", "Pd", "Pd", "Pd", "Pd", "Pd", "Pd", "Pd", "Pd", "Pd", "Pd", "Pd", "Pd", "Pd", "Pd", "Pd", "Pd", "Pd", "Hf", "Hf", "Hf", "Hf", "Hf", "Hf", "Pd", "Pd", "Pd", "Pd", "Pd", "Pd", "Pd", "Pd", "Pd", "Pd", "Pd", "Pd", "Pd", "Pd", "Pd", "Pd", "Pd", "Pd", "Hf", "Hf", "Hf"], "cartesian_positions_angstrom": [[-5.268, 0.795, -16.005], [-2.147, 1.383, -16.0], [-8.069, 0.268, -15.962], [-2.25, 9.208, -15.96], [-4.249, 3.72, -15.94], [-7.059, -4.692, -15.913], [-6.17, -1.913, -15.898], [-3.296, 6.402, -15.891], [-3.285, -1.4, -15.886], [-6.116, 5.874, -15.854], [-7.125, 3.161, -15.869], [-1.321, 4.225, -15.86], [-3.838, 1.888, -14.085], [-1.97, 7.53, -13.876], [-6.89, 1.466, -13.806], [-1.935, -0.304, -13.794], [-0.957, 2.489, -13.74], [-4.936, -0.719, -13.72], [-5.794, -3.521, -13.692], [-2.959, 4.74, -13.634], [-5.781, 4.176, -13.569], [-8.675, 3.635, -13.569], [-7.821, -1.33, -13.581], [-4.839, 7.055, -13.54], [-3.757, 3.343, -11.718], [-7.666, 2.359, -11.644], [-5.237, 1.363, -11.653], [-1.832, 5.47, -11.585], [-1.995, -1.236, -11.582], [-5.861, -1.192, -11.559], [-2.37, 1.327, -11.586], [-5.778, 5.675, -11.56], [-7.644, -4.489, -11.563], [-7.671, 0.103, -10.741], [-0.072, -0.033, -10.696], [-3.767, 6.596, -10.692], [-5.786, -3.341, -10.615], [-5.863, 3.525, -10.561], [-3.884, -0.292, -10.511], [-1.715, 3.414, -10.446], [-7.695, 0.029, -8.328], [-1.925, 9.981, -8.3], [-3.823, 6.669, -8.298], [-5.775, -3.337, -8.251], [-5.768, 3.354, -8.217], [-3.85, -0.029, -8.194], [-1.905, 3.346, -8.143], [-1.914, 7.776, -7.477], [-5.779, 1.114, -7.475], [-3.833, -2.252, -7.458], [-7.712, 4.436, -7.463], [-1.91, 1.095, -7.461], [-7.67, -2.178, -7.456], [-3.846, 4.469, -7.455], [-7.693, -2.221, -5.104], [-1.923, 7.773, -5.104], [-5.77, 1.11, -5.104], [-7.693, 4.442, -5.104], [-1.923, 1.11, -5.104], [-3.846, 4.442, -5.104], [-3.846, -2.221, -5.104], [-5.77, -1.11, -4.318], [-7.693, 2.221, -4.318], [-3.846, 2.221, -4.318], [-5.77, 5.552, -4.318], [-7.693, -4.442, -4.318], [-1.923, 5.552, -4.318], [-1.923, -1.11, -4.318], [-5.77, -1.11, -1.963], [-7.693, 2.221, -1.963], [-3.846, 2.221, -1.963], [-5.77, 5.552, -1.963], [-7.693, -4.442, -1.963], [-1.923, 5.552, -1.963], [-1.923, -1.11, -1.963], [-3.846, 0.0, -1.178], [-5.77, 3.331, -1.178], [-1.923, 3.331, -1.178], [-3.846, 6.662, -1.178], [-5.77, -3.331, -1.178], [-7.693, 0.0, -1.178], [-1.923, 9.993, -1.178], [-3.846, 0.0, 1.178], [-5.77, 3.331, 1.178], [-1.923, 3.331, 1.178], [-3.846, 6.662, 1.178], [-5.77, -3.331, 1.178], [-7.693, 0.0, 1.178], [-1.923, 9.993, 1.178], [-1.923, 1.11, 1.963], [-3.846, 4.442, 1.963], [-7.693, -2.221, 1.963], [-1.923, 7.773, 1.963], [-3.846, -2.221, 1.963], [-5.77, 1.11, 1.963], [-7.693, 4.442, 1.963], [-1.923, 1.11, 4.318], [-3.846, 4.442, 4.318], [-7.693, -2.221, 4.318], [-1.923, 7.773, 4.318], [-3.846, -2.221, 4.318], [-5.77, 1.11, 4.318], [-7.693, 4.442, 4.318], [-7.693, -4.442, 5.104], [-1.923, 5.552, 5.104], [-5.77, -1.11, 5.104], [-7.693, 2.221, 5.104], [-1.923, -1.11, 5.104], [-3.846, 2.221, 5.104], [-5.77, 5.552, 5.104], [-7.704, -4.461, 7.458], [-5.765, 5.546, 7.461], [-3.869, 2.194, 7.461], [-7.695, 2.246, 7.459], [-1.927, 5.564, 7.466], [-1.933, -1.114, 7.465], [-5.773, -1.117, 7.476], [-1.945, 3.321, 8.181], [-7.689, 0.033, 8.226], [-5.779, -3.359, 8.225], [-3.853, 6.664, 8.252], [-1.937, 9.985, 8.263], [-5.765, 3.335, 8.286], [-3.851, -0.023, 8.285], [-2.125, 3.24, 10.504], [-7.666, 0.305, 10.558], [-5.658, -3.509, 10.576], [-3.812, 6.691, 10.626], [-0.055, 0.044, 10.637], [-5.75, 3.345, 10.674], [-3.845, -0.087, 10.676], [-1.942, 7.871, 11.53], [-1.977, 1.132, 11.549], [-7.713, 4.315, 11.587], [-3.898, 4.541, 11.595], [-5.619, 1.179, 11.598], [-3.841, -2.3, 11.6], [-1.455, 5.315, 11.632], [-6.281, -1.337, 11.666], [-7.743, -3.347, 11.748], [-4.718, 6.328, 13.531], [-3.797, 1.345, 13.593], [-5.745, -4.2, 13.601], [-8.576, 3.056, 13.609], [-0.927, 1.98, 13.635], [-6.609, 0.758, 13.74], [-2.867, 4.162, 13.757], [-5.719, 3.551, 13.769], [-1.819, 7.028, 13.785], [-4.62, -1.492, 13.802], [-1.853, -0.855, 13.844], [-7.658, -1.892, 14.114], [-6.953, -5.291, 15.843], [-6.001, 5.271, 15.881], [-5.018, 0.299, 15.894], [-3.159, 5.82, 15.901], [-2.176, 0.839, 15.906], [-6.999, 2.491, 15.925], [-4.101, 3.002, 15.927], [-2.145, 8.647, 15.958], [-3.087, -2.005, 15.964], [-5.922, -2.565, 15.977], [-1.3, 3.514, 15.982], [-7.965, -0.145, 16.026], [-3.757, 1.366, 18.166], [-5.689, -4.204, 18.159], [-1.877, 6.932, 18.185], [-6.626, 0.834, 18.183], [-0.863, 1.906, 18.162], [-4.732, 6.35, 18.174], [-2.821, 4.151, 18.169], [-4.724, -1.395, 18.166], [-8.569, 3.053, 18.174], [-5.694, 3.6, 18.182], [-7.62, -1.956, 18.186], [-1.848, -0.838, 18.21], [-2.475, 2.484, 20.395], [-4.415, -3.059, 20.394], [-8.257, 1.386, 20.395], [-5.354, 1.919, 20.394], [-7.289, -3.647, 20.384], [-3.458, 7.463, 20.405], [-6.326, -0.832, 20.383], [-0.545, 0.28, 20.406], [-4.392, 4.71, 20.399], [-3.466, -0.278, 20.403], [-7.298, 4.155, 20.393], [-1.547, 5.255, 20.388], [-6.639, 0.825, 22.606], [-0.864, 1.929, 22.637], [-4.727, 6.343, 22.615], [-3.774, 1.382, 22.628], [-5.69, -4.194, 22.614], [-1.851, 6.899, 22.611], [-2.802, 4.144, 22.636], [-4.75, -1.38, 22.609], [-8.549, 3.061, 22.615], [-5.679, 3.594, 22.62], [-7.618, -1.964, 22.58], [-1.843, -0.844, 22.603]]}, "structure_relaxed_in_r2scan": {"lattice_angstrom": [[-1.923, 9.993, 0.0], [-7.693, -6.662, 0.0], [2.065, -2.81, 40.805]], "species": ["Pd", "Pd", "Pd", "Pd", "Pd", "Pd", "Pd", "Pd", "Hf", "Pd", "Hf", "Hf", "Hf", "Hf", "Pd", "Pd", "Pd", "Pd", "Hf", "Pd", "Pd", "Pd", "Pd", "Pd", "Si", "Si", "Pd", "Si", "Si", "Si", "Pd", "Si", "Si", "Si", "Si", "Si", "Si", "Si", "Si", "Si", "Si", "Si", "Si", "Si", "Si", "Si", "Si", "Si", "Si", "Si", "Si", "Si", "Si", "Si", "Si", "Si", "Si", "Si", "Si", "Si", "Si", "Si", "Si", "Si", "Si", "Si", "Si", "Si", "Si", "Si", "Si", "Si", "Si", "Si", "Si", "Si", "Si", "Si", "Si", "Si", "Si", "Si", "Si", "Si", "Si", "Si", "Si", "Si", "Si", "Si", "Si", "Si", "Si", "Si", "Si", "Si", "Si", "Si", "Si", "Si", "Si", "Si", "Si", "Si", "Si", "Si", "Si", "Si", "Si", "Si", "Si", "Si", "Si", "Si", "Si", "Si", "Si", "Si", "Si", "Si", "Si", "Si", "Si", "Si", "Si", "Si", "Si", "Si", "Si", "Si", "Si", "Si", "Si", "Si", "Si", "Si", "Si", "Pd", "Pd", "Si", "Pd", "Pd", "Pd", "Pd", "Pd", "Pd", "Pd", "Hf", "Pd", "Pd", "Hf", "Hf", "Hf", "Pd", "Hf", "Hf", "Pd", "Pd", "Pd", "Pd", "Pd", "Pd", "Pd", "Pd", "Pd", "Pd", "Pd", "Pd", "Pd", "Pd", "Pd", "Pd", "Pd", "Hf", "Hf", "Hf", "Hf", "Hf", "Hf", "Pd", "Pd", "Pd", "Pd", "Pd", "Pd", "Pd", "Pd", "Pd", "Pd", "Pd", "Pd", "Pd", "Pd", "Pd", "Pd", "Pd", "Pd", "Hf", "Hf", "Hf"], "cartesian_positions_angstrom": [[-5.271, 0.805, -15.989], [-2.182, 1.373, -15.976], [-8.097, 0.272, -15.979], [-2.266, 9.19, -15.973], [-4.258, 3.679, -15.924], [-7.059, -4.695, -15.928], [-6.187, -1.934, -15.91], [-3.301, 6.391, -15.901], [-3.297, -1.388, -15.884], [-6.144, 5.861, -15.874], [-7.137, 3.132, -15.874], [-1.362, 4.212, -15.841], [-3.847, 1.854, -13.996], [-1.994, 7.518, -13.837], [-6.92, 1.472, -13.805], [-1.958, -0.339, -13.787], [-0.929, 2.471, -13.738], [-4.972, -0.753, -13.721], [-5.822, -3.526, -13.638], [-2.999, 4.72, -13.615], [-5.817, 4.201, -13.571], [-8.698, 3.616, -13.606], [-7.854, -1.334, -13.643], [-4.878, 7.012, -13.614], [-3.776, 3.299, -11.644], [-7.654, 2.37, -11.635], [-5.279, 1.32, -11.621], [-1.81, 5.489, -11.588], [-1.94, -1.214, -11.549], [-5.868, -1.19, -11.523], [-2.361, 1.326, -11.57], [-5.785, 5.686, -11.557], [-7.65, -4.5, -11.521], [-7.684, 0.116, -10.71], [-0.015, -0.044, -10.647], [-3.763, 6.592, -10.701], [-5.796, -3.34, -10.608], [-5.861, 3.548, -10.55], [-3.874, -0.325, -10.525], [-1.705, 3.442, -10.458], [-7.699, 0.037, -8.308], [-1.914, 9.976, -8.27], [-3.818, 6.676, -8.299], [-5.768, -3.335, -8.244], [-5.766, 3.359, -8.214], [-3.842, -0.012, -8.215], [-1.903, 3.348, -8.156], [-1.915, 7.774, -7.465], [-5.772, 1.116, -7.476], [-3.827, -2.239, -7.467], [-7.704, 4.438, -7.456], [-1.906, 1.098, -7.464], [-7.668, -2.181, -7.462], [-3.84, 4.47, -7.459], [-7.693, -2.221, -5.104], [-1.923, 7.773, -5.104], [-5.77, 1.11, -5.104], [-7.693, 4.442, -5.104], [-1.923, 1.11, -5.104], [-3.846, 4.442, -5.104], [-3.846, -2.221, -5.104], [-5.77, -1.11, -4.318], [-7.693, 2.221, -4.318], [-3.846, 2.221, -4.318], [-5.77, 5.552, -4.318], [-7.693, -4.442, -4.318], [-1.923, 5.552, -4.318], [-1.923, -1.11, -4.318], [-5.77, -1.11, -1.963], [-7.693, 2.221, -1.963], [-3.846, 2.221, -1.963], [-5.77, 5.552, -1.963], [-7.693, -4.442, -1.963], [-1.923, 5.552, -1.963], [-1.923, -1.11, -1.963], [-3.846, 0.0, -1.178], [-5.77, 3.331, -1.178], [-1.923, 3.331, -1.178], [-3.846, 6.662, -1.178], [-5.77, -3.331, -1.178], [-7.693, 0.0, -1.178], [-1.923, 9.993, -1.178], [-3.846, 0.0, 1.178], [-5.77, 3.331, 1.178], [-1.923, 3.331, 1.178], [-3.846, 6.662, 1.178], [-5.77, -3.331, 1.178], [-7.693, 0.0, 1.178], [-1.923, 9.993, 1.178], [-1.923, 1.11, 1.963], [-3.846, 4.442, 1.963], [-7.693, -2.221, 1.963], [-1.923, 7.773, 1.963], [-3.846, -2.221, 1.963], [-5.77, 1.11, 1.963], [-7.693, 4.442, 1.963], [-1.923, 1.11, 4.318], [-3.846, 4.442, 4.318], [-7.693, -2.221, 4.318], [-1.923, 7.773, 4.318], [-3.846, -2.221, 4.318], [-5.77, 1.11, 4.318], [-7.693, 4.442, 4.318], [-7.693, -4.442, 5.104], [-1.923, 5.552, 5.104], [-5.77, -1.11, 5.104], [-7.693, 2.221, 5.104], [-1.923, -1.11, 5.104], [-3.846, 2.221, 5.104], [-5.77, 5.552, 5.104], [-7.704, -4.461, 7.462], [-5.774, 5.541, 7.458], [-3.87, 2.209, 7.458], [-7.693, 2.233, 7.472], [-1.922, 5.567, 7.463], [-1.925, -1.11, 7.456], [-5.772, -1.12, 7.476], [-1.944, 3.327, 8.186], [-7.685, 0.015, 8.252], [-5.778, -3.36, 8.236], [-3.861, 6.665, 8.216], [-1.933, 9.979, 8.268], [-5.767, 3.335, 8.298], [-3.842, -0.013, 8.247], [-2.152, 3.244, 10.503], [-7.667, 0.328, 10.579], [-5.663, -3.541, 10.582], [-3.884, 6.713, 10.56], [-0.045, 0.053, 10.646], [-5.728, 3.332, 10.696], [-3.817, -0.078, 10.607], [-2.003, 7.843, 11.466], [-1.977, 1.127, 11.503], [-7.695, 4.306, 11.607], [-3.904, 4.593, 11.598], [-5.584, 1.165, 11.592], [-3.84, -2.259, 11.545], [-1.465, 5.319, 11.66], [-6.251, -1.315, 11.661], [-7.742, -3.322, 11.676], [-4.678, 6.311, 13.607], [-3.81, 1.322, 13.644], [-5.737, -4.212, 13.62], [-8.556, 3.071, 13.664], [-0.946, 1.995, 13.617], [-6.615, 0.774, 13.737], [-2.88, 4.129, 13.755], [-5.716, 3.562, 13.702], [-1.803, 7.069, 13.753], [-4.582, -1.532, 13.787], [-1.863, -0.85, 13.777], [-7.656, -1.865, 14.019], [-6.952, -5.262, 15.826], [-6.003, 5.262, 15.895], [-5.046, 0.271, 15.886], [-3.153, 5.801, 15.867], [-2.169, 0.843, 15.89], [-6.981, 2.504, 15.938], [-4.119, 2.999, 15.94], [-2.154, 8.657, 15.947], [-3.066, -1.998, 15.962], [-5.946, -2.544, 15.963], [-1.276, 3.546, 15.964], [-7.971, -0.164, 16.005], [-3.744, 1.357, 18.166], [-5.69, -4.192, 18.156], [-1.867, 6.946, 18.185], [-6.63, 0.827, 18.183], [-0.871, 1.916, 18.158], [-4.728, 6.357, 18.169], [-2.813, 4.148, 18.171], [-4.712, -1.408, 18.172], [-8.567, 3.051, 18.172], [-5.685, 3.603, 18.188], [-7.612, -1.952, 18.191], [-1.834, -0.828, 18.2], [-2.484, 2.483, 20.405], [-4.411, -3.081, 20.399], [-8.248, 1.387, 20.4], [-5.343, 1.907, 20.4], [-7.289, -3.653, 20.397], [-3.454, 7.458, 20.408], [-6.314, -0.835, 20.395], [-0.534, 0.286, 20.41], [-4.377, 4.719, 20.407], [-3.46, -0.279, 20.413], [-7.298, 4.152, 20.4], [-1.545, 5.263, 20.398], [-6.642, 0.83, 22.621], [-0.878, 1.926, 22.651], [-4.735, 6.354, 22.633], [-3.765, 1.379, 22.656], [-5.689, -4.193, 22.632], [-1.847, 6.921, 22.621], [-2.798, 4.141, 22.653], [-4.736, -1.394, 22.618], [-8.561, 3.051, 22.636], [-5.675, 3.592, 22.631], [-7.614, -1.959, 22.604], [-1.836, -0.842, 22.625]]}}], "notes_on_the_results": {"notes": ["the search could add or remove atoms at the chemical potentials given, as if from a reservoir, and the interface energy includes what that gained; had the two crystals been their only source, with pure elements left over, the same cells would give 0.91 J/m², or less if those elements reacted in turn"]}, "run_times": ["structure search with the learned potential PET-MAD, 2 runs (200 to 288 atoms): 1,059 to 1,953 s each on 16 vCPUs (AMD EPYC).", "r²SCAN relaxation in our DFT code (288 atoms): 381 s on 60 vCPUs (AMD EPYC).", "r²SCAN single point in our DFT code (288 atoms): 3,621 s on 60 vCPUs (AMD EPYC).", "r²SCAN relaxation in our DFT code (200 atoms): 654 s on 16 vCPUs (Intel Xeon).", "r²SCAN single point in our DFT code (200 atoms): 263 s on 60 vCPUs (AMD EPYC)."]}